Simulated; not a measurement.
{"formula": "Y2BiRuO8", "space_group": "Cmmm", "property": "band gap", "method": {"name": "HSE06, without phonons or spin–orbit coupling", "program": "dft", "known_error": "In our one test on a magnet of a 4d or 5d metal HSE06's gap was about 2 eV wider than the measured one, and in 44 magnetic insulators of 3d metals it missed by 0.7 eV on average."}, "notes": ["Whether the gap is direct is judged in the zone of the magnetic cell, which is twice as large as the crystal's primitive cell and folds its bands.", "Spin–orbit coupling, which is left out, may narrow or close this gap.", "In our tests on 266 insulators with bismuth, it took 0.45 eV off the gap in the median, and up to 1.7.", "An atomic sphere holds only a third to three quarters of a 4d or 5d ion's spin.", "The remaining notes are on the crystal's structure and ground state.", "The magnetic orders were compared without spin–orbit coupling, which is strong on Ru, and can change which is lowest.", "r²SCAN can choose the wrong magnetic order, or give one to a crystal that really has none."], "caution": "Some of these results are doubtful; see the notes after them.", "structure": {"cell": {"a": 6.935, "b": 7.102, "c": 6.648}, "sites": [["Y", "4k", 0, 0, 0.2534], ["Bi", "2b", 0.5, 0, 0], ["Ru", "2c", 0.5, 0, 0.5], ["O", "4g", 0.1983, 0, 0], ["O", "4h", 0.2318, 0, 0.5], ["O", "8n", 0, 0.3193, 0.2714]], "relaxed_in": "r²SCAN", "starting_structure": "a calculated one from the Alexandria database"}, "values": {"band_gap_eV": 1.63, "gap_type": "indirect", "least_direct_gap_eV": 1.67, "band_gap_with_spin_orbit_eV": null, "sizes_of_the_largest_moments_within_atomic_spheres_μB": {"Ru": 0.59}}, "ground_state": {"method": "r²SCAN", "program": "dft", "energy_above_hull_meV_per_atom": 96, "band_gap_eV": 0.27, "band_gap_with_spin_orbit_eV": 0.28, "magnetic_order": "antiferromagnetic"}, "notes_on_the_results": {"notes": ["HSE06 can hold up moments and open a false gap in a compound of a 4d or 5d metal that is really a metal, as many ruthenates and molybdates are.", "HSE06 with spin–orbit coupling isn't set up here for magnets. The change that the coupling makes in r²SCAN would leave a gap of 1.64 eV, but what it does to this partly filled shell there needn't hold in HSE06."]}, "run_times": {"this_property": ["HSE06 single point with band energies, 3 runs (24 atoms, 3×3×3 k-mesh, spin-polarised): from 83 s (bands at 9 k-points) to 2.1 min (bands at 15 k-points) on 16 vCPUs (AMD EPYC), summing to 5.1 min."]}}